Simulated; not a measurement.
{"formula": "SrClF", "space_group": "P4/nmm", "property": "the elastic constants, and the bulk, shear and Young's moduli, in a hybrid", "method": {"name": "small strains in a hybrid, starting from the crystal as relaxed in r²SCAN0", "program": "dft", "run_in": "r²SCAN0", "as_run": ["The DFT code strained the relaxed crystal in r²SCAN0. Its stresses are corrected for a coarse k-mesh by runs of r²SCAN."], "in_general": "The crystal is strained slightly along each independent direction, in the hybrid that relaxed it and its own magnetic order. Each cell's atoms are relaxed on a coarse k-mesh, and r²SCAN's change of stress on a fine one corrects for that, except in a magnetic or correlated insulator, or where a strain nearly closes r²SCAN's gap. The moduli are Hill's means at 0 K. The DFT code relaxes the crystal and each strained cell's atoms, and gives the stresses. Our own scripts combine them and fit the constants."}, "notes": ["The DFT code strained the relaxed crystal in r²SCAN0. Its stresses are corrected for a coarse k-mesh by runs of r²SCAN."], "structure": {"origin_choice": 2, "cell": {"a": 4.111, "c": 6.958}, "sites": [["Sr", "2c", 0.25, 0.25, 0.1996], ["Cl", "2c", 0.25, 0.25, 0.6455], ["F", "2a", 0.75, 0.25, 0]], "relaxed_in": "r²SCAN0", "starting_structure": "a measured one from the Crystallography Open Database"}, "values": {"bulk_modulus_in_GPa": 55, "shear_modulus_in_GPa": 29, "Young's_modulus_in_GPa": 73}, "notes_on_the_results": {"notes": ["Elastic constants in GPa (atoms relaxed under strains of about 1%, x along a and y in the plane of a and b): C₁₁ = 97.7, C₁₂ = 28.9, C₁₃ = 42.6, C₃₃ = 76.5, C₄₄ = 30.6, C₆₆ = 32.6.", "A polycrystal, by Hill's mean: bulk modulus 55.5 GPa, shear modulus 28.5 GPa, Young's modulus 73.0 GPa, Poisson's ratio 0.28.", "Held at the hybrid's lattice and not its own, and with its atoms relaxed, r²SCAN gives a bulk modulus of 56.8 GPa and a shear modulus of 28.5 GPa."]}, "run_times": {"this_calculation": ["r²SCAN relaxation in a fixed cell for the elastic constants, 5 runs (6 atoms, 150 k-points): from 10 s (3 steps) to 14 s (4 steps) on 4 vCPUs (Intel Xeon), summing to 62 s.", "r²SCAN0 relaxation in a fixed cell for the elastic constants, 4 runs (6 atoms, 32 k-points): from 5 s (1 step) to 7 s (4 steps) on 16 vCPUs (AMD EPYC), summing to 26 s.", "r²SCAN single point for the elastic constants, 8 runs (6 atoms): from 4 s (32 k-points) to 6 s (150 k-points) on 4 vCPUs (Intel Xeon), summing to 40 s.", "Together these used 14 vCPU-minutes."]}}